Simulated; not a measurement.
{"material": "amorphous Si₅₇H₂₆N₁₇ at 2.243 g/cm³", "nominal_atomic_percent": {"H": 26.0, "N": 17.0, "Si": 57.0}, "how_its_cells_were_made": "Learned potentials (NEPs) cooled 6 melts of about 121 atoms (starting temperature 2800 to 3300 K) at 6.2 to 29 K/ps, at the stated density. Of several coolings of each, the amorphous one of lowest energy was annealed by the learned potential PET-MAD. The amorphous ones were 4 from NEP89 and 2 from the NEP fitted to PBEsol. VASP, in r²SCAN+rVV10 without spin, then relaxed each glass's atoms at 0 K. Springs hindered gas molecules from forming while it was hot. The density is an input. So fast a quench leaves far more dangling bonds than a real film has, and the composition may really crystallise or unmix.", "cells": 6, "density": {"method": "It's an input.", "g_per_cm3": 2.24}, "pressure": {"method": "The static pressure at that density, in r²SCAN+rVV10 by our DFT code.", "known_error": "It was within 1.5 GPa of VASP's in 19 films. It depends on the quench, and isn't a prediction of a deposited film's stress.", "gpa": 2.2}, "thermal_conductivity": {"method": "Calculated by the harmonic theory of Allen and Feldman, in r²SCAN+rVV10 without spin, by our plane-wave PAW DFT code. That relaxed each cell's atoms again at its volume, to 0.003 eV/Å, and found its force constants by perturbation theory, at 500 eV and the k-point (¼, ¼, ¼). They were interpolated to 4×4×4 wavevectors, with the long-ranged forces of the Born charges. Those forces are left out in cells 1, 2, 4 and 5, where the filled and empty levels at that k-point, which may be a defect's, lie within 0.5 eV, and the levels there are smeared by 0.05 eV. A mode's diffusivity sums its couplings to the others by the heat flux, and we gave that sum's delta function a Gaussian's standard deviation of 1.2 to 1.3 meV, which is four spacings of the lower half of the modes. The modes have Bose–Einstein statistics, and the structure is frozen at every temperature. Anharmonicity, the long free paths of sound waves, any electrons' heat and a film's interfaces are left out.", "known_error": "It failed its check, and can read far too low. For 17 films of silicon nitride, silicon and carbon at room temperature, it gave a median 0.7 of the measured value, and 0.4 to 1.0 for eight in ten. It told them apart no better than one constant does. Hydrogenated silicon came out at a third of the measured value, and a bulk diamond-like carbon at under a tenth. Three carbon films read 0.8 to 1.5 at room temperature, and 0.4 to 0.9 at 100 K.", "numerical_tests": "In tests on ten networks' cells, more k-points moved the value at 300 K by 1% or less, and the Born charges' forces by up to 3%. Twice the atoms raised silicon's by 11%. VASP's force constants, with our own sum, agreed within about 1% in one cell.", "cautions": ["Some of these results are doubtful; see the notes after them."], "at_300_k_w_per_m_k": 0.634, "its_standard_error_over_the_cells": 0.008, "by_cell_at_300_k_w_per_m_k": {"1": 0.647, "2": 0.616, "3": 0.666, "4": 0.64, "5": 0.62, "6": 0.618}, "thermal_diffusivity_at_300_k_mm2_per_s": 0.35, "by_temperature_w_per_m_k": {"100 K": 0.354, "150 K": 0.475, "200 K": 0.551, "250 K": 0.601, "300 K": 0.634, "400 K": 0.675, "500 K": 0.698, "600 K": 0.712}, "notes_on_the_results": {"cautions": ["In cells 1, 2, 3, 5 and 6, halving or doubling the Gaussian changes the value at 100 K by 11 to 12%."]}}, "minimum_thermal_conductivity": {"method": "Cahill and Pohl's formula, for comparison, with the speeds of sound from Voigt's averages of VASP's r²SCAN+rVV10 elastic constants. For those a learned potential proposed how the ions follow a strain.", "known_error": "For 17 films, the value at 300 K was a median 0.75 of the measured one, and 0.55 to 1.5 for eight in ten. It told them apart no better than one constant does.", "longitudinal_and_transverse_speeds_km_per_s": [7.32, 4.11], "at_300_k_w_per_m_k": 1.2, "at_high_temperature_w_per_m_k": 1.5}, "thermodynamics": {"method": "Our harmonic sums over the same r²SCAN+rVV10 modes of our DFT code, at constant volume.", "known_error": "They weren't checked against measurements. They leave out anharmonicity, expansion, the glass transition and the configurational entropy.", "heat_capacity_j_per_g_k": {"100 K": 0.278, "150 K": 0.449, "200 K": 0.596, "250 K": 0.714, "300 K": 0.809, "400 K": 0.943, "500 K": 1.03, "600 K": 1.09}, "vibrational_entropy_at_300_k_j_per_k_and_mole_of_atoms": 13.8, "zero_point_energy_mev_per_atom": 116.0}, "vibrations": {"method": "Our sums over the same harmonic r²SCAN+rVV10 modes and Allen–Feldman diffusivities of our DFT code, with the cells pooled. A participation ratio is 1 where all atoms share a mode's energy equally.", "known_error": "They weren't checked against measurements. In four cells of various glasses, VASP's wavenumbers agreed within about 5 cm⁻¹ (root mean square). So small a cell describes the lowest band poorly, and overstates a localised mode's participation ratio.", "columns": ["per cent of the modes", "their mean diffusivity in mm²/s", "per cent of the conductivity at 300 K", "their mean participation ratio at Γ", "per cent of the infrared intensity at Γ, by the Born charges of cells 3 and 6"], "by_wavenumber_per_cm": {"0 to 200": [18.6, 0.653, 55.5, 0.35, 0.8], "200 to 400": [22.6, 0.355, 32.1, 0.35, 2.3], "400 to 600": [22.7, 0.139, 10.0, 0.23, 7.5], "600 to 800": [12.5, 0.055, 1.4, 0.09, 22.1], "800 to 1000": [12.4, 0.067, 1.0, 0.11, 43.1], "1000 to 1200": [2.5, 0.037, 0.1, 0.06, 7.3], "1200 to 1400": [0.1, 0.008, 0.0, 0.01, 1.4], "1400 to 1600": [0.2, 0.014, 0.0, 0.02, 5.2], "1800 to 2000": [0.2, 0.0, 0.0, 0.01, 0.2], "2000 to 2200": [4.3, 0.004, 0.0, 0.01, 7.2], "2200 to 2400": [3.2, 0.003, 0.0, 0.01, 2.8], "3200 to 3400": [0.2, 0.0, 0.0, 0.01, 0.0], "3400 to 3600": [0.4, 0.0, 0.0, 0.01, 0.1]}}, "run_times": ["r²SCAN+rVV10 relaxation, perturbation theory and Allen–Feldman sums in our DFT code, 4 runs (121 atoms): 1,410 to 1,835 s each on 16 vCPUs (AMD EPYC, Intel Xeon).", "r²SCAN+rVV10 relaxation, perturbation theory with a field and Allen–Feldman sums in our DFT code, 2 runs (121 atoms): 1,749 to 1,767 s each on 16 vCPUs (AMD EPYC)."]}